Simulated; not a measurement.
{"material": "amorphous Ti₉₁Bi₉ oxide", "nominal_atomic_percent": {"Bi": 3.05, "O": 66.16, "Ti": 30.8}, "how_its_cells_were_made": "The learned potential PET-MAD-S 1.6 cooled 6 melts of about 100 atoms (starting temperature 2700 to 3300 K) at 60 to 72 K/ps, with its pressure corrected to DFT's, to 45% of their starting temperature, and then to 300 K in a few ps. VASP, in r²SCAN+rVV10 without spin, then relaxed each glass's atoms and volume at 0 K. Springs kept the hot anions from pairing. So fast a quench leaves more disorder than a real glass has, and the composition may really crystallise or unmix.", "cell": "Number 5 of 6. One cell's values scatter about the glass's.", "atoms_in_the_cell": {"Bi": 4, "O": 66, "Ti": 30}, "structure": {"method": "A learned potential's quench, last relaxed in r²SCAN+rVV10 by our DFT code.", "cubic_cell_side_angstrom": 10.596, "positions_angstrom": {"Bi": [[6.49, 1.18, 1.81], [4.34, 1.88, 9.6], [8.53, 1.28, 5.4], [5.89, 4.63, 0.46]], "O": [[9.07, 5.98, 9.48], [9.69, 3.26, 9.33], [5.75, 5.89, 4.86], [2.88, 6.68, 8.63], [9.95, 7.85, 1.39], [2.81, 0.29, 0.07], [5.12, 5.62, 2.35], [1.74, 5.36, 10.46], [1.68, 7.94, 6.56], [2.08, 6.29, 2.16], [8.77, 3.27, 4.08], [1.03, 2.75, 0.46], [9.74, 0.59, 7.07], [9.12, 9.11, 5.56], [6.48, 6.53, 9.37], [5.56, 8.93, 8.82], [6.51, 10.3, 5.19], [3.01, 3.88, 2.04], [5.23, 5.58, 7.48], [3.68, 4.03, 4.34], [1.13, 9.87, 2.85], [8.33, 8.51, 9.02], [2.78, 9.57, 8.38], [6.84, 2.45, 6.32], [0.14, 10.44, 0.39], [7.37, 3.48, 1.62], [8.66, 0.84, 9.61], [7.4, 10.36, 7.66], [7.51, 6.25, 1.57], [8.05, 9.67, 0.77], [8.23, 7.07, 4.21], [9.89, 3.11, 6.65], [7.09, 7.86, 6.73], [2.73, 9.46, 4.6], [3.53, 1.62, 4.86], [0.41, 7.65, 4.01], [5.97, 0.55, 10.34], [2.02, 3.07, 7.76], [0.84, 1.1, 8.92], [1.36, 2.72, 5.36], [9.88, 4.87, 1.22], [0.18, 9.22, 8.3], [0.65, 5.47, 8.08], [4.93, 2.59, 1.08], [0.41, 3.82, 3.05], [2.24, 1.48, 2.76], [5.68, 2.15, 3.82], [4.41, 8.01, 6.71], [6.25, 3.2, 9.05], [10.3, 5.44, 5.36], [1.71, 0.38, 6.34], [2.95, 5.1, 6.57], [4.32, 7.03, 0.01], [7.91, 4.96, 7.44], [2.9, 8.55, 1.73], [3.8, 4.08, 9.57], [4.43, 0.43, 2.38], [4.55, 0.02, 6.67], [6.17, 8.23, 3.31], [1.35, 8.09, 10.05], [10.48, 1.04, 4.39], [9.38, 1.78, 1.52], [8.53, 9.96, 3.21], [3.24, 6.82, 4.37], [4.6, 2.84, 6.82], [9.69, 7.32, 7.2]], "Ti": [[1.0, 7.42, 8.09], [9.8, 7.2, 5.23], [7.83, 6.86, 8.2], [2.05, 8.12, 3.43], [0.66, 1.73, 7.15], [1.29, 4.22, 1.33], [6.27, 3.88, 7.43], [4.36, 6.3, 5.94], [7.4, 10.15, 9.68], [6.6, 6.54, 3.3], [1.55, 0.59, 4.33], [2.53, 7.03, 0.37], [9.08, 6.4, 0.69], [2.99, 3.34, 6.04], [9.1, 3.39, 2.23], [5.31, 1.46, 5.54], [4.83, 7.22, 8.84], [9.65, 9.6, 1.66], [10.14, 1.67, 10.32], [2.81, 10.44, 1.8], [3.5, 5.42, 3.11], [2.92, 9.48, 6.56], [9.16, 9.34, 7.44], [7.59, 9.0, 4.33], [2.46, 4.79, 8.63], [10.45, 3.77, 4.79], [1.44, 10.01, 9.56], [9.64, 4.48, 8.1], [3.86, 2.39, 3.06], [5.97, 9.36, 7.03]]}}, "density": {"method": "The volume that VASP's r²SCAN+rVV10 gave after the learned potential's quench.", "known_error": "It was 4% from the measured density (root mean square) in 45 oxide glasses and dense films.", "g_per_cm3": 4.64}, "thermal_conductivity": {"method": "Calculated by the harmonic theory of Allen and Feldman, in r²SCAN+rVV10 without spin, by our plane-wave PAW DFT code. That relaxed the cell's atoms again at its volume, to 0.003 eV/Å, and found its force constants by perturbation theory, at 500 eV and Γ. They were interpolated to 4×4×4 wavevectors, with the long-ranged forces of the Born charges. A mode's diffusivity sums its couplings to the others by the heat flux, and we gave that sum's delta function a Gaussian's standard deviation of 1.2 meV, which is four spacings of the lower half of the modes. The modes have Bose–Einstein statistics, and the structure is frozen at every temperature. Anharmonicity, the long free paths of sound waves, any electrons' heat and a film's interfaces are left out.", "known_error": "It usually reads low, and it failed its check on films. For about 55 bulk oxide glasses at room temperature, it gave a median 0.8 of the measured value, and 0.65 to 1.1 for eight in ten. About a quarter of those were measured as diffusivities, which we multiplied by our own heat capacities. For 19 oxide and nitride films the median was 0.8 too, but that range was 0.5 to 1.6, and it predicted the changes between one laboratory's films no better than assuming none. In–Zn and In–Ga–Zn oxides read 0.45 to 0.75, and no oxide of Hf or Zr could be checked. Other temperatures are nearly unchecked, and the cold values can be much lower still, as Si₃N₄'s was at 100 K.", "at_300_k_w_per_m_k": 1.09, "along_x_y_and_z_at_300_k_w_per_m_k": [1.02, 1.14, 1.12], "by_temperature_w_per_m_k": {"100 K": 0.479, "150 K": 0.714, "200 K": 0.886, "250 K": 1.01, "300 K": 1.09, "400 K": 1.2, "500 K": 1.27, "600 K": 1.3}}, "dielectric_response": {"method": "Perturbation theory in r²SCAN+rVV10 by our DFT code, on a shifted 2×2×2 mesh, with the ions' part from the harmonic modes at Γ. One soft mode can dominate that part in a cell.", "known_error": "These weren't themselves checked against measurements. In 356 oxide cells both constants were a median 2% above those of a method in VASP, whose static constant erred by about 25% against measured oxides. That one was 1.6 to 1.8 times too high for five of nine films with much La or Zr, and only 0.4 to 0.6 of the four highest measured constants, those of Nb₂O₅, SrTa₂O₆, LaLuO₃ and a bismuth borate.", "electronic_dielectric_constant": 5.62, "static_dielectric_constant": 35.8, "mean_born_charges_e": {"Bi": 4.88, "O": -2.69, "Ti": 5.27}}, "run_times": ["r²SCAN+rVV10 relaxation, perturbation theory with a field and Allen–Feldman sums in our DFT code (100 atoms): 541 s on 16 vCPUs (AMD EPYC)."]}